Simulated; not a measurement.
{"formula": "La3Ir2O", "space_group": "C2/c", "property": "Mössbauer parameters", "of": {"nucleus": "193Ir"}, "method": {"name": "r²SCAN", "program": "dft", "known_error": "These runs use's own PAW data, which differ from the ground state's."}, "notes": ["Spin–orbit coupling is left out, which can move the gradients at and beside Ir. In our tests it moved some heavy elements' by next to nothing, and Bi's in Bi₂Se₃ by over half."], "values": {"sites": {"Ir": {"isomer_shift_mm_per_s": 2.64, "quadrupole_splitting_mm_per_s": -5.17, "Vzz_1e21_V_per_m2": -33.2, "asymmetry": 0.26, "Vzz_axis": "at 14° to its shortest bond (to Ir)"}}}, "structure": {"cell": {"a": 11.905, "b": 6.365, "c": 7.71, "beta": 102.29}, "sites": [["La", "4e", 0, 0.0783, 0.25], ["La", "8f", 0.1552, 0.4085, 0.6495], ["Ir", "8f", 0.18, 0.0986, 0.0313], ["O", "4e", 0, 0.4447, 0.25]], "relaxed_in": "r²SCAN", "starting_structure": "a calculated one from the Alexandria database"}, "ground_state": {"method": "r²SCAN", "program": "dft", "energy_above_hull_meV_per_atom": 104, "magnetic_order": "none"}, "notes_on_the_results": {"notes": ["The parameters are for atoms at rest. Velocities are for the γ ray of 73 keV. The splitting has the sign of eQVzz, for the ground level's tabulated quadrupole moment Q of +751 mb (Stone, IAEA, INDC(NDS)-0833, 2021).", "By Löwdin's projections in the DFT code, Ir's d orbitals hold 8.17 electrons, and dxy + dx²−y² − (dxz + dyz)/2 − dz² is +0.09, with z along the axis of Vzz. These counts move charge from anions to cations, so they compare only between sites with like neighbours, and to about 0.03 electron. A positive imbalance makes Vzz more positive, but uneven p orbitals, which aren't counted, often outweigh it.", "The isomer shift is against Ir metal, from the density at the nucleus by a straight line that is fitted to the measured shifts of 7 sites. So few sites make the known error itself unsure, and five of them are complex ions, which we calculated in salts of our own choice."]}, "run_times": {"this_property": ["r²SCAN single point with electric field gradients (12 atoms, 700 k-points): 2.1 min on 4 vCPUs (Intel Xeon).", "r²SCAN single point with electric field gradients on a coarser k-mesh as a check (12 atoms, 384 k-points): 90 s on 4 vCPUs (Intel Xeon).", "r²SCAN single point (12 atoms, 384 k-points): 24 s on 16 vCPUs (AMD EPYC).", "Together these used 21 vCPU-minutes."]}}